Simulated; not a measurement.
{"formula": "SbSeCl", "space_group": "Pnma", "property": "relaxed structure and formation energy", "method": {"name": "r²SCAN+rVV10", "program": "dft", "known_error": "On crystals of molecules or chains in our tests, it missed measured formation enthalpies by 0.07 eV per atom and volumes by 3% on average. Its competing phases and elements may have used any of our builds. Put on one zero, their energies agreed within 0.13 meV per atom in nine of ten, but about one magnetic run in fifty ended in another state."}, "notes": ["The values with spin–orbit coupling rest on a further run, with no atom moved. All the others leave it out.", "The hull is built from a list of measured and predicted phases of these elements, in the same method. Most of those were relaxed by a learned potential and then loosely by DFT, which in a few left the potential's cell as it was.", "The formation energy is relative to rhombohedral Sb, trigonal Se and Cl₂ molecules.", "The gap in r²SCAN+rVV10 is typically 20 to 30% too narrow, by our tests."], "caution": "Some of these results are doubtful; see the notes after them.", "values": {"formation_energy_eV_per_atom": -0.664, "energy_above_hull_meV_per_atom": 0, "cohesive_energy_eV_per_atom": 2.93, "band_gap_eV": 1.73, "gap_is_direct": false, "least_direct_gap_eV": 1.79, "density_g_per_cm3": 4.99, "volume_Å3_per_atom": 26.22, "magnetic_order": "none", "formation_energy_with_spin_orbit_eV_per_atom": -0.655, "band_gap_with_spin_orbit_eV": 1.64, "least_direct_gap_with_spin_orbit_eV": 1.67, "dimensions_of_bonding": 1, "is_polar": false, "nearest_neighbours_Å": {"Sb–Se": 2.63, "Sb–Cl": 2.81}, "neighbours": {"Sb": "3 Se (1 at 2.63 and 2 at 2.79 Å) and 3 Cl (2 at 2.81 and 1 at 3.28 Å)", "Se": "3 Sb (1 at 2.63 and 2 at 2.79 Å)", "Cl": "3 Sb (2 at 2.81 and 1 at 3.28 Å, the nearest two 92° apart)"}, "shortest_distances_of_other_pairs_Å": {"Sb–Sb": 3.95}, "lowest_mixture_of_other_formulas": [{"formula": "Sb2Se3", "space_group": "Pnma", "share_of_atoms": 0.556, "formation_energy_eV_per_atom": -0.289, "structure_is_from": "the Materials Project"}, {"formula": "SbCl3", "space_group": "Pnma", "share_of_atoms": 0.444, "formation_energy_eV_per_atom": -1.099, "structure_is_from": "the Materials Project"}], "energy_above_that_mixture_meV_per_atom": -16}, "structure": {"cell": {"a": 8.383, "b": 4.036, "c": 9.299}, "sites": [["Sb", "4c", 0.1817, 0.25, 0.0802], ["Se", "4c", 0.0267, 0.25, 0.8338], ["Cl", "4c", 0.1537, 0.25, 0.4323]], "relaxed_in": "r²SCAN+rVV10", "before_relaxation": {"source": "a calculated one from the Open Quantum Materials Database", "space_group": "Pnma", "cell": {"a": 11.396, "b": 4.026, "c": 8.585}, "sites": [["Sb", "4c", 0.1381, 0.25, 0.0675], ["Se", "4c", 0.0048, 0.25, 0.8096], ["Cl", "4c", 0.2307, 0.25, 0.4085]]}}, "notes_on_the_results": {"notes": ["DFT reaches this structure both by itself and after a learned potential has taken the relaxation's first steps. No distortion of lower symmetry was looked for, except any that an order of spins or orbitals brings, so the crystal may be unstable against one.", "The crystal's relaxation moved far from the starting structure.", "Through its 3 Se and 3 Cl, Sb shares edges with 4 Sb, and corners with 4 Sb (Sb–Cl–Sb 117°).", "The strongest bonds, judged by their lengths, form chains, and the shortest contact between those is Sb–Cl at 3.28 Å.", "Another structure of this formula, one built by analogy with a form of SbSeBr, in space group Pnma too but with its atoms arranged differently, lies 6 meV per atom above the crystal.", "No moments survive from a start with parallel spins.", "The band gap is indirect, from Γ to a point near k = (0.43, 0, 0.39). The least direct gap lies at a point near k = (0.39, 0, 0.36). Here k is in the reciprocal axes of the conventional cell."]}, "run_times": {"relaxation_and_ground_state": ["The learned potential PET-MAD, first guess at the structure, which DFT may not use (12 atoms): 16 s on 4 vCPUs (AMD EPYC).", "r²SCAN+rVV10 single point, 3 runs (12 atoms): from 12 s (24 k-points) to 24 s (24 k-points, spin-polarised) on 4 vCPUs (Intel Xeon), summing to 57 s.", "r²SCAN+rVV10 relaxation, 2 runs (12 atoms): 9 s (126 k-points, 2 steps) and 15 s (36 k-points, 10 steps) on 16 vCPUs (Intel Xeon).", "r²SCAN+rVV10 relaxation, 2 runs (12 atoms): 34 s (24 k-points, 8 steps) and 39 s (16 k-points, 10 steps) on 4 vCPUs (Intel Xeon).", "r²SCAN+rVV10 single point with band energies, 2 runs (12 atoms, 36 k-points): 8 s (bands at 40 k-points) and 11 s (bands at 76 k-points) on 16 vCPUs (Intel Xeon).", "r²SCAN+rVV10 single point with band energies, 2 runs (12 atoms, 36 k-points): 18 s (bands at 15 k-points) and 25 s (bands at 27 k-points) on 4 vCPUs (Intel Xeon).", "r²SCAN+rVV10+SOC single point with band energies (12 atoms, 24 k-points, bands at 15 k-points): 15 s on 16 vCPUs (Intel Xeon).", "Together these used 28 vCPU-minutes."]}}